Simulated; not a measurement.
{"material": "amorphous SiO₂/largely crystalline HfO₂ with an oxide layer of 75% Ge and 25% Ba", "family": "dipole layers between amorphous silica and largely crystalline hafnia", "design": {"dopant": "Ba", "codopant": "Ge", "share": 75}, "added_cations_1e14_per_cm2": {"Ba": 1.81, "Ge": 5.44}, "method": "Learned potentials made this structure. NEP89 quenched the two films, and PET-MAD relaxed them, and then, with every mass set to 25 u, melted the middle of the stack at 5000 K, held it at 3200 K for 4.5 ps, cooled it to 1400 K in 9 ps and then to 100 K, and relaxed it. r²SCAN at 500 eV (PAW, Γ point, dipole correction) then relaxed it for up to 12 steps, towards 0.12 eV/Å. Atoms tagged 0 stayed where the potentials put them, and those tagged 2 moved as one body. The undoped stacks' and crystalline oxides' values were calculated beforehand in the DFT code, with the same PAW files. A threshold shift is the vacuum step of a blank, which is the same stack with a layer of HfO₂, less this stack's.", "check_against_measurements": "This method missed its check: for six elements, differences between mean shifts were 0.32 V off, where 0.25 was allowed and predicting no change gives 0.44. That supports a large change's direction, and not its size. The other quantities are unchecked. No measured shift was compared for Ba. No measured shift was compared for Ge.", "limits": "There is no silicon channel, gate metal or fixed charge, and the layer was put at the interface by hand. The potentials have no explicit long-range electrostatics. PET-MAD's energies favour large dipoles more than r²SCAN's do, so it probably exaggerates differences between layers. The slab's free faces can set its gap. The melt's height is fixed by an assumed volume for each oxide, which the added thickness mostly repeats.", "note": "This is one small glass. Its step scatters from glass to glass by 0.6 to 1.2 V, depending on the layer, so only the mean of many is a prediction. A state's shares are as the DFT code divides it among the atoms, and another division would give other shares.", "zero_of_the_shifts": "The blank only adds HfO₂ to HfO₂, which should shift nothing, yet its vacuum step lies 0.26 ± 0.05 V from that of the stack with no layer, for an unknown cause. So the zero of these shifts is unsure by about that much, and those from the blank were mostly more negative than the measured ones.", "threshold_shift_of_all_cells_V": {"mean": -0.513, "standard_error": 0.077, "cells": 126, "mean_from_the_stack_with_no_layer": -0.243}, "r2SCAN": {"vacuum_step_hafnia_less_silica_eV": -0.897, "slab_gap_eV": 4.03, "highest_filled_state_shares": {"O": 0.95, "Si": 0.0, "Hf": 0.01, "Ba": 0.01, "Ge": 0.03}, "lowest_empty_state_shares": {"O": 0.57, "Si": 0.04, "Hf": 0.24, "Ba": 0.02, "Ge": 0.14}, "threshold_shift_V": -0.778, "largest_force_left_eV_per_angstrom": 0.108, "dopants": {"Ba": {"effective_coordination_number": 5.56, "oxygen_bond_angstrom": 2.743, "share_of_its_oxygens_on_Si": 0.36, "share_of_its_oxygens_on_Hf": 0.71}, "Ge": {"effective_coordination_number": 3.97, "oxygen_bond_angstrom": 1.753, "share_of_its_oxygens_on_Si": 0.41, "share_of_its_oxygens_on_Hf": 0.45}}, "Si_O_Si_bridges": 41, "oxygens_on_one_Si": 14, "O_O_bonds": 0}, "structure_from_the_learned_potentials": {"cell_angstrom": [10.5, 10.5, 29.0], "elements": "O O O Si O O O Si Si Si O O O O Si O O O O O O O O O O Si Si O O O Si Si O Si O O Si O O O Si Si Si O Si O O Si O O O O O O O O Si O Si O O Si Si O Si O Si Si O Si O O O Hf O O Hf O O Hf O O O Hf O O Hf Hf Hf O O Hf Hf O O O Hf Hf O O O O O O O Hf O Hf Hf Hf O O O O O O O Hf O O Hf O O Hf O Hf O O O Hf Hf O Hf O O O O O O O O Hf Hf O Ba O Ge Ba O O O O O O O O O O Ge O O O Ge Ge Ge Ge", "tags": "1001110110101101100000101001101011100010000010100111001000101100001101112212211111121222211122112122221221111212122211112211211111112121122221211111111111111111111111", "positions_angstrom": [[6.986, 0.668, 14.605], [8.244, 7.063, 5.067], [1.873, 1.411, 6.886], [1.81, 2.643, 16.419], [2.551, 2.095, 12.968], [2.147, 5.996, 10.049], [1.326, 9.439, 7.155], [6.75, 6.403, 10.63], [10.205, 2.931, 9.446], [7.905, 9.722, 8.362], [5.175, 2.648, 12.633], [9.821, 8.393, 6.345], [7.813, 7.517, 11.273], [1.173, 2.948, 14.954], [4.308, 3.884, 6.275], [1.252, 0.523, 11.419], [5.904, 3.071, 9.862], [9.495, 9.501, 8.692], [7.973, 9.884, 5.152], [5.726, 4.216, 5.552], [7.394, 2.097, 5.419], [3.8, 10.243, 7.38], [10.33, 2.253, 12.83], [7.485, 3.846, 7.468], [7.292, 5.809, 9.231], [7.238, 3.66, 5.856], [0.405, 1.994, 6.635], [1.11, 3.435, 10.078], [6.253, 5.228, 11.647], [1.698, 5.361, 7.622], [6.697, 8.736, 10.979], [2.68, 9.256, 8.003], [3.584, 3.927, 10.484], [2.58, 10.13, 11.087], [9.388, 1.933, 10.404], [7.784, 0.582, 7.481], [1.443, 4.853, 6.092], [3.001, 4.612, 5.581], [4.343, 0.54, 14.025], [8.394, 4.509, 5.077], [8.338, 4.94, 8.326], [3.43, 1.327, 7.276], [1.965, 6.646, 8.561], [0.536, 7.417, 8.618], [7.474, 10.242, 13.356], [4.382, 4.26, 7.879], [9.349, 4.294, 9.369], [0.031, 8.687, 7.748], [7.431, 8.528, 7.324], [2.504, 9.634, 9.57], [6.378, 9.567, 12.332], [8.347, 9.115, 14.065], [0.649, 3.451, 5.999], [0.347, 5.81, 5.288], [7.077, 9.727, 9.747], [4.195, 2.248, 6.188], [9.213, 5.822, 5.603], [9.158, 5.789, 7.23], [4.044, 1.46, 12.747], [9.852, 1.128, 5.755], [1.745, 4.697, 12.385], [1.14, 1.28, 12.872], [8.248, 0.815, 5.928], [3.086, 7.684, 7.942], [8.273, 8.459, 5.908], [10.147, 2.132, 8.031], [2.094, 4.541, 10.802], [4.406, 3.316, 9.222], [3.798, 1.894, 8.748], [8.986, 1.99, 11.947], [2.563, 8.902, 12.165], [5.598, 7.598, 10.474], [9.209, 1.005, 21.657], [5.286, 9.842, 22.358], [5.979, 3.685, 17.545], [4.012, 2.699, 23.556], [5.485, 6.162, 22.045], [5.571, 2.526, 19.86], [9.567, 7.821, 21.123], [4.552, 2.356, 17.924], [1.839, 6.626, 20.235], [5.931, 7.948, 18.339], [5.902, 0.829, 17.576], [2.905, 7.725, 23.302], [8.303, 6.262, 14.477], [1.117, 4.375, 21.863], [5.379, 2.629, 22.015], [7.839, 0.962, 23.194], [0.448, 6.371, 21.845], [9.134, 4.339, 17.109], [2.978, 2.047, 19.152], [4.286, 8.174, 19.608], [2.665, 4.378, 23.165], [3.466, 9.68, 23.751], [8.993, 3.783, 21.344], [7.205, 7.045, 21.008], [0.047, 2.573, 22.122], [1.594, 0.589, 18.922], [6.084, 8.111, 22.847], [6.934, 5.95, 23.543], [3.871, 4.282, 21.52], [6.4, 4.348, 21.638], [1.275, 6.488, 17.238], [8.799, 9.483, 23.156], [1.211, 8.32, 22.393], [3.092, 5.578, 16.879], [2.971, 5.037, 14.993], [5.814, 4.542, 19.38], [9.852, 6.148, 16.526], [8.06, 7.584, 22.717], [9.749, 7.308, 18.429], [9.208, 2.632, 23.675], [2.446, 8.267, 14.906], [1.534, 2.708, 23.728], [1.636, 6.134, 23.606], [1.189, 0.716, 22.187], [0.167, 9.832, 19.661], [7.904, 7.529, 19.161], [1.0, 1.435, 17.151], [3.78, 4.473, 18.541], [10.296, 9.812, 21.594], [3.939, 7.752, 21.644], [8.3, 1.922, 18.941], [5.295, 0.057, 15.67], [6.223, 0.019, 23.933], [1.112, 7.847, 18.85], [3.321, 7.642, 17.652], [2.664, 9.391, 19.49], [5.486, 9.608, 20.264], [1.95, 3.955, 19.635], [9.083, 3.796, 19.066], [7.981, 9.546, 19.018], [7.971, 4.276, 23.041], [0.989, 0.046, 13.966], [6.502, 0.901, 21.629], [0.232, 5.484, 14.785], [3.437, 2.381, 16.285], [6.733, 2.715, 23.524], [9.364, 6.008, 23.053], [3.889, 0.903, 21.68], [4.09, 5.99, 23.564], [6.901, 0.641, 19.445], [2.764, 1.098, 23.326], [0.679, 2.318, 20.007], [9.288, 10.268, 16.578], [8.418, 0.559, 12.343], [6.248, 3.479, 11.519], [7.098, 4.236, 15.259], [5.089, 6.01, 16.317], [7.838, 3.126, 12.213], [0.211, 4.851, 19.461], [1.162, 9.383, 17.369], [3.624, 10.248, 16.771], [1.701, 3.944, 17.413], [7.773, 6.933, 17.037], [3.908, 0.545, 11.392], [10.026, 8.027, 15.662], [0.146, 7.878, 12.995], [1.518, 4.541, 14.154], [5.848, 8.706, 15.62], [7.665, 5.228, 19.222], [4.992, 6.239, 20.006], [6.104, 7.351, 16.687], [2.606, 8.892, 16.526], [9.285, 7.624, 14.111], [1.482, 8.863, 13.543]]}, "structure_after_r2SCAN": {"cell_angstrom": [10.5, 10.5, 29.0], "elements": "O O O Si O O O Si Si Si O O O O Si O O O O O O O O O O Si Si O O O Si Si O Si O O Si O O O Si Si Si O Si O O Si O O O O O O O O Si O Si O O Si Si O Si O Si Si O Si O O O Hf O O Hf O O Hf O O O Hf O O Hf Hf Hf O O Hf Hf O O O Hf Hf O O O O O O O Hf O Hf Hf Hf O O O O O O O Hf O O Hf O O Hf O Hf O O O Hf Hf O Hf O O O O O O O O Hf Hf O Ba O Ge Ba O O O O O O O O O O Ge O O O Ge Ge Ge Ge", "tags": "1001110110101101100000101001101011100010000010100111001000101100001101112212211111121222211122112122221221111212122211112211211111112121122221211111111111111111111111", "positions_angstrom": [[7.128, 0.633, 14.503], [8.244, 7.063, 5.067], [1.873, 1.411, 6.886], [1.945, 2.591, 16.262], [2.609, 2.053, 12.943], [2.193, 6.0, 10.03], [1.326, 9.439, 7.155], [6.771, 6.382, 10.62], [10.242, 2.956, 9.418], [7.905, 9.722, 8.362], [5.217, 2.644, 12.593], [9.821, 8.393, 6.345], [7.843, 7.507, 11.211], [1.24, 2.91, 14.832], [4.308, 3.884, 6.275], [1.296, 0.521, 11.412], [5.948, 3.042, 9.822], [9.495, 9.501, 8.692], [7.973, 9.884, 5.152], [5.726, 4.216, 5.552], [7.394, 2.097, 5.419], [3.8, 10.243, 7.38], [10.332, 2.153, 12.854], [7.485, 3.846, 7.468], [7.283, 5.799, 9.208], [7.238, 3.66, 5.856], [0.405, 1.994, 6.635], [1.186, 3.44, 9.952], [6.311, 5.194, 11.63], [1.698, 5.361, 7.622], [6.701, 8.703, 10.949], [2.68, 9.256, 8.003], [3.645, 3.93, 10.466], [2.63, 10.154, 11.053], [9.474, 1.952, 10.39], [7.784, 0.582, 7.481], [1.443, 4.853, 6.092], [3.001, 4.612, 5.581], [4.451, 0.49, 13.924], [8.394, 4.509, 5.077], [8.338, 4.94, 8.326], [3.43, 1.327, 7.276], [1.965, 6.646, 8.561], [0.536, 7.417, 8.618], [7.565, 10.185, 13.255], [4.382, 4.26, 7.879], [9.366, 4.308, 9.364], [0.031, 8.687, 7.748], [7.431, 8.528, 7.324], [2.489, 9.655, 9.547], [6.401, 9.511, 12.314], [8.508, 9.094, 13.92], [0.649, 3.451, 5.999], [0.347, 5.81, 5.288], [7.054, 9.716, 9.728], [4.195, 2.248, 6.188], [9.213, 5.822, 5.603], [9.158, 5.789, 7.23], [4.103, 1.441, 12.693], [9.852, 1.128, 5.755], [1.74, 4.622, 12.282], [1.19, 1.242, 12.884], [8.248, 0.815, 5.928], [3.086, 7.684, 7.942], [8.273, 8.459, 5.908], [10.147, 2.132, 8.031], [2.144, 4.524, 10.728], [4.444, 3.301, 9.207], [3.798, 1.894, 8.748], [9.027, 1.941, 11.91], [2.67, 8.919, 12.103], [5.606, 7.559, 10.469], [9.327, 0.932, 21.429], [5.403, 9.769, 22.13], [6.14, 3.607, 17.328], [4.129, 2.626, 23.327], [5.602, 6.089, 21.817], [5.727, 2.456, 19.633], [9.693, 7.752, 20.885], [4.703, 2.291, 17.713], [1.974, 6.486, 20.018], [6.104, 7.888, 18.109], [6.061, 0.759, 17.384], [3.023, 7.652, 23.074], [8.353, 6.238, 14.197], [1.235, 4.302, 21.634], [5.496, 2.556, 21.787], [7.956, 0.889, 22.965], [0.565, 6.298, 21.617], [9.266, 4.275, 16.881], [3.141, 1.994, 18.944], [4.456, 8.105, 19.383], [2.782, 4.305, 22.937], [3.584, 9.607, 23.522], [9.109, 3.705, 21.108], [7.333, 6.971, 20.784], [0.164, 2.5, 21.894], [1.777, 0.525, 18.748], [6.202, 8.038, 22.619], [7.051, 5.877, 23.314], [3.989, 4.209, 21.292], [6.517, 4.275, 21.41], [1.446, 6.436, 17.065], [8.917, 9.41, 22.928], [1.328, 8.247, 22.164], [3.263, 5.524, 16.688], [3.069, 4.992, 14.81], [5.966, 4.482, 19.151], [10.013, 6.108, 16.387], [8.178, 7.511, 22.489], [9.901, 7.268, 18.237], [9.325, 2.559, 23.447], [2.613, 8.207, 14.751], [1.652, 2.635, 23.499], [1.753, 6.061, 23.378], [1.307, 0.643, 21.959], [0.318, 9.785, 19.449], [8.05, 7.471, 18.96], [1.159, 1.37, 16.987], [3.947, 4.404, 18.328], [10.414, 9.739, 21.366], [4.056, 7.679, 21.416], [8.47, 1.841, 18.69], [5.45, -0.034, 15.526], [6.34, -0.054, 23.705], [1.264, 7.78, 18.672], [3.51, 7.579, 17.443], [2.804, 9.284, 19.306], [5.636, 9.538, 20.038], [2.096, 3.917, 19.445], [9.213, 3.731, 18.834], [8.132, 9.488, 18.843], [8.089, 4.203, 22.812], [1.069, -0.02, 13.947], [6.62, 0.828, 21.4], [0.306, 5.449, 14.626], [3.566, 2.348, 16.086], [6.85, 2.642, 23.295], [9.481, 5.935, 22.825], [4.006, 0.83, 21.451], [4.208, 5.917, 23.336], [7.062, 0.59, 19.244], [2.882, 1.026, 23.098], [0.854, 2.259, 19.815], [9.468, 10.24, 16.42], [8.425, 0.498, 12.17], [6.297, 3.451, 11.48], [7.257, 4.169, 15.054], [5.254, 5.924, 16.123], [7.879, 3.077, 12.184], [0.329, 4.772, 19.22], [1.319, 9.304, 17.184], [3.78, 10.205, 16.656], [1.845, 3.898, 17.236], [7.944, 6.876, 16.817], [3.96, 0.577, 11.307], [10.179, 7.95, 15.458], [0.26, 7.846, 12.819], [1.592, 4.496, 14.037], [5.964, 8.615, 15.392], [7.812, 5.177, 18.994], [5.135, 6.174, 19.771], [6.272, 7.273, 16.46], [2.774, 8.842, 16.36], [9.393, 7.563, 13.924], [1.568, 8.808, 13.457]]}, "run_times": ["melt and quench of 2 cells with the learned potential PET-MAD, 64 runs (166 atoms): 2,185 to 6,612 s each on 4 vCPUs (AMD EPYC, Intel Xeon).", "r²SCAN relaxation, 128 runs (166 atoms): 106 to 1,053 s each on 16 vCPUs (AMD EPYC, Intel Xeon).", "HSE06 single point, 4 runs (166 atoms): 388 to 528 s each on 16 vCPUs (AMD EPYC)."]}